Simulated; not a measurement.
{"formula": "Ba8NiPdAu2", "space_group": "P2/m", "property": "surface energy and work function", "of": {"face": "(0 0 1)", "terminations": ["2 Ba, with NiPd at 1.43 Å beneath it as cut", "2 Ba, with 2 Au at 1.54 Å beneath it as cut"]}, "method": {"name": "r²SCAN on a slab", "program": "dft", "known_error": "In our r²SCAN tests, work functions were 0.2 eV too low on average and up to 0.7 (37 faces of 16 crystals), and five elements' mean surface energies within 21% of measurement; compounds' are untested."}, "notes": ["The slab has no spin, so any moment that Ni would take up at the face is left out.", "The surface stress is rough: in our test on one face of a metal, it went from 0.8 to 1.9 N/m with the mesh and the thickness.", "The cut breaks 2.8 Ba–Au (3.32 Å), 1.4 Ba–Ni (3.12 Å) and 1.4 Ba–Pd (3.18 Å) bonds per nm², for the two new faces together.", "The slab's two sides differ, so its energy and stress are their means, and any pair of numbers is in the order of the terminations.", "The slab is bare and stoichiometric. A learned potential (PET-OMat) chose its cut and starting positions, from which r²SCAN relaxed it, with its middle held. A reconstruction may have been missed, and no other thickness was tried.", "The values leave out spin–orbit coupling."], "values": {"mean_surface_energy_J_per_m2": 0.5, "work_function_eV": [2.16, 2.28], "mean_tensile_surface_stress_averaged_over_directions_N_per_m": 0.4, "outer_atoms_move_out_from_slab_middle_A": [{"Ba": -0.25}, {"Ba": -0.23}]}, "structure": {"cell": {"a": 7.611, "b": 9.502, "c": 7.669, "beta": 90.23}, "sites": [["Ba", "2m", 0.2818, 0, 0.2973], ["Ba", "2n", 0.2866, 0.5, 0.3021], ["Ba", "4o", 0.2007, 0.245, 0.8137], ["Ni", "1a", 0, 0, 0], ["Pd", "1b", 0, 0.5, 0], ["Au", "2l", 0.5, 0.2481, 0.5]], "relaxed_in": "r²SCAN", "starting_structure": "a calculated one from the Alexandria database", "slab": {"atoms": 24, "thickness_A": 15.3, "surface_cell": {"a": 7.61, "b": 9.5, "gamma": 90.0}}}, "ground_state": {"method": "r²SCAN", "program": "dft", "energy_above_hull_meV_per_atom": 27, "magnetic_order": "none"}, "notes_on_the_results": {"notes": ["Another cut of this face gives 0.49 J/m², as the mean of its two sides.", "Another cut of this face gives 0.47 J/m²."]}, "run_times": {"this_property": ["The learned potential PET-OMat, first guess at the structure, which DFT may not use (12 atoms): 9 s on 4 vCPUs (AMD EPYC).", "The learned potential PET-OMat, screening and relaxations of candidate slabs, 3 runs (at most 112 atoms): from 58 s (1 face) to 3.0 min (14 faces) on 16 vCPUs, summing to 5.4 min.", "r²SCAN relaxation in a fixed cell, 7 runs (cell with vacuum): from 66 s (24 atoms, 25 k-points, 4 steps) to 2.9 min (48 atoms, 12 k-points, 7 steps) on 16 vCPUs (AMD EPYC), summing to 11 min.", "r²SCAN single point, 12 runs: from 38 s (12 atoms, 432 k-points) to 3.5 min (48 atoms, 24 k-points, cell with vacuum) on 16 vCPUs, summing to 18 min.", "Together these used 9.1 vCPU-hours.", "These runs were for 7 cuts of its faces together."]}}